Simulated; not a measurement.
{"material": "amorphous Zr₂Al₂O₇", "defect": "interstitial Cu", "method": "These results are calculated by density functional theory, in the hybrid HSE06 unless a key names another functional. The film is modelled by 6 periodic cells, with no surface, which were chosen from 8 for a low energy and a wide gap. First the learned potential PET-MAD-S 1.6 quenched them from the melt at about 60 K/ps, with springs to keep hot anions from pairing. r²SCAN then aged each by keeping whichever of over 100 local disturbances lowered it, and r²SCAN+rVV10 relaxed it to zero stress. Plain r²SCAN then relaxed its atoms once more. Each site is a random hollow of a cell. The film only relaxes about the defect, and isn't melted or annealed with it, so an impurity that was there during growth may be bonded otherwise. The search can move the defect by a bond or more, and to another place at each charge. Our plane-wave PAW DFT code relaxed each charge at fixed volume and spin, first in r²SCAN (500 eV) from distorted starts and from the neighbouring charges' structures, and then in HSE06 (450 eV) from the best of those, at Γ. Spin–orbit coupling and zero-point motion are left out. Charged cells have Kumagai and Oba's correction, and vertical levels that of Gake et al., both in our own code, with the film's dielectric constants from perturbation theory in r²SCAN, at Γ in one to three of its cells.", "known_error": "In our tests, mostly on vacancies, H and main-group guests in oxides and nitrides, a site's thermodynamic level in HSE06 moved by 0.05 eV in VASP at the same structures (root mean square), by 0.2 in a cell four times as large, and by 0.2 with 60% more starts, which moved a mean of six sites by 0.1. Most hardly moved, and a few by 1 eV or more. Those starts moved HSE06's vertical levels by 0.4 eV, and formation energies in both HSE06 and r²SCAN by 0.2, apart from two sites in Si₃N₄. Where we compared them, HSE06's gaps of such cells lay from about 1.5 eV under measured ones (SiO₂ and AlN) to about 1 over (Nb₂O₅), so whether a level near an edge is in a real film's gap isn't settled.", "check_against_measurements": "In HSE06, eleven vertical levels in amorphous oxides were 0.9 eV from measured absorption, photoemission and detrapping energies (root mean square), which misses our bar of 0.6, though an absorption also has the attraction that these leave out. The error in a change was 1.2 eV, against 2.1 for predicting none. HSE06's thermodynamic levels in two silicate glasses failed against redox potentials in melts: under 80% of pairs were in order, and changes were worse than predicting none. A melt compensates each charge and these cells don't, and the errors follow the defect's charge, by about 1 eV for each unit.", "definitions": "A level is the Fermi level at which two relaxed charges are equal in energy, whatever barrier lies between them. A vertical level keeps the atoms of its first charge, and has no attraction between electron and hole. Each method's edges are its own highest filled and lowest empty levels of the same cell with nothing added. They can be tail states, and they and the film's own traps can lie on the miscoordinated atoms that a fast quench leaves. U is the level at which a charge gains an electron less that at which it loses one. It is given only at sites where every carrier is on or beside the defect, and the spin on the Cu changes in both steps with no bond between anions made or broken, so its mean needn't be the difference of the mean levels. A carrier counts as spread if under about half of it lies in a sphere of 15 atoms' volume. So small a cell can't hold a shallow, hydrogen-like state. A state with no unpaired electron is spin-restricted. Each method has its own state of each charge, which is the lowest that it found, except that one with a spread carrier has to be 0.7 eV lower to count, and one with a carrier trapped elsewhere 0.5 eV. Charges that weren't tried can be lower, as the film itself can trap further carriers. A bond is any contact within 0.45 Å of the covalent radii's sum that no third atom bridges at over 80°. Formation energies have the Fermi level at the method's own valence edge, and exchange atoms with fcc Cu. They leave out what the glass itself gained, where undoing the defect shows a gain. If the Cu held all the change, its formal valence would be the charge. An atom's spin or share is that in its Voronoi cell.", "charges_tried": ["+3", "+2", "+1", "0", "−1"], "site": "4 of 6", "place_angstrom": [7.67, 1.03, 3.08], "the_host_cells_atoms_by_number_of_bonds_in_r2scan": {"Al": {"4": 10, "5": 8, "6": 2}, "O": {"2": 2, "3": 54, "4": 13, "5": 1}, "Zr": {"5": 1, "6": 8, "7": 10, "8": 1}}, "structure_before_relaxing_made_from_the_r2scan_host": {"lattice_angstrom": [[10.825, 0.363, -0.146], [0.36, 10.8, 0.11], [-0.147, 0.114, 10.931]], "positions_angstrom": {"Al1": [8.62, 1.6, 8.9], "Al2": [7.58, 10.21, 0.3], "Al3": [9.9, 3.07, 6.56], "Al4": [7.28, 7.01, 9.49], "Al5": [2.55, 7.29, 1.94], "Al6": [4.23, 2.61, 1.33], "Al7": [7.4, 5.77, 1.21], "Al8": [0.47, 0.32, 7.69], "Al9": [0.63, 0.97, 4.49], "Al10": [3.41, 1.1, 4.15], "Al11": [5.43, 6.5, 3.53], "Al12": [4.3, 4.5, 7.26], "Al13": [2.96, 9.18, 3.81], "Al14": [6.0, 3.12, 3.83], "Al15": [-0.04, 1.85, 0.77], "Al16": [7.26, 8.46, 2.86], "Al17": [5.66, 9.37, 5.38], "Al18": [8.4, 4.58, 8.65], "Al19": [2.14, 2.72, 6.81], "Al20": [8.94, 8.15, 7.1], "O21": [10.21, 2.54, 4.97], "O22": [6.53, 9.32, 1.5], "O23": [3.67, 8.76, 9.24], "O24": [0.43, 10.71, 1.55], "O25": [4.21, 10.71, 0.08], "O26": [4.81, 0.51, 8.17], "O27": [4.79, 2.16, 4.75], "O28": [2.15, 1.82, 5.27], "O29": [8.53, 4.0, 7.0], "O30": [3.69, 6.69, 3.3], "O31": [4.61, 6.11, 6.29], "O32": [0.76, 6.1, 5.64], "O33": [2.18, 10.78, 3.63], "O34": [6.29, 4.76, 0.22], "O35": [-0.23, 4.74, 3.29], "O36": [3.4, 4.2, 1.33], "O37": [8.05, 9.9, 3.7], "O38": [4.32, 10.17, 4.61], "O39": [8.63, 4.89, 4.64], "O40": [10.26, 11.22, 3.91], "O41": [4.17, 5.38, 8.77], "O42": [3.5, 7.03, 0.4], "O43": [6.34, 9.62, 10.0], "O44": [1.32, 6.0, 1.52], "O45": [7.97, 8.26, 8.53], "O46": [9.11, 2.29, 1.45], "O47": [7.23, 1.41, 7.67], "O48": [8.36, 7.0, 5.92], "O49": [5.66, 8.69, 7.03], "O50": [9.15, 9.68, 1.04], "O51": [2.59, 8.17, 5.22], "O52": [3.8, 2.76, 7.63], "O53": [1.46, 5.86, 9.66], "O54": [1.82, 1.6, 0.18], "O55": [6.36, 6.85, 2.08], "O56": [3.65, 8.99, 2.11], "O57": [10.57, 7.65, 7.48], "O58": [10.7, 8.15, 10.39], "O59": [1.82, 1.35, 8.07], "O60": [0.53, 3.49, 7.22], "O61": [8.59, 10.71, 9.57], "O62": [8.31, 6.47, 10.85], "O63": [1.35, 8.34, 2.83], "O64": [5.57, 7.18, 9.95], "O65": [4.28, 2.88, 10.47], "O66": [8.04, 4.44, 2.07], "O67": [5.87, 3.84, 6.74], "O68": [10.41, 8.63, 4.76], "O69": [6.79, 1.08, 0.3], "O70": [8.05, 3.19, 9.64], "O71": [8.78, 9.86, 6.69], "O72": [3.44, 1.49, 2.39], "O73": [2.33, 7.25, 7.62], "O74": [7.53, 2.31, 4.31], "O75": [1.0, 10.54, 6.13], "O76": [5.95, 4.93, 4.22], "O77": [0.12, 3.72, 0.63], "O78": [2.59, 4.58, 6.71], "O79": [10.08, 1.5, 10.01], "O80": [9.78, 1.59, 7.48], "O81": [2.48, 4.45, 4.0], "O82": [8.9, 7.62, 2.83], "O83": [6.11, 8.03, 4.27], "O84": [0.55, 2.24, 2.78], "O85": [1.88, 9.37, 0.04], "O86": [9.94, 5.39, 8.88], "O87": [7.17, 5.76, 8.25], "O88": [0.75, 9.53, 8.53], "O89": [5.77, 2.88, 2.13], "O90": [6.55, 10.82, 5.9], "Zr91": [4.49, 7.41, 8.03], "Zr92": [0.79, 5.48, 7.75], "Zr93": [1.76, 7.99, 9.61], "Zr94": [8.18, 0.37, 4.97], "Zr95": [7.35, 2.85, 0.66], "Zr96": [2.52, 10.81, 1.46], "Zr97": [4.41, 5.19, -0.19], "Zr98": [9.41, 3.4, 3.21], "Zr99": [10.46, 10.26, 10.58], "Zr100": [5.48, 1.82, 6.74], "Zr101": [9.79, 6.57, 4.32], "Zr102": [1.53, 4.06, 2.33], "Zr103": [7.21, 5.27, 6.0], "Zr104": [2.76, 5.99, 5.14], "Zr105": [10.26, 9.55, 2.82], "Zr106": [10.56, 6.12, 10.76], "Zr107": [4.77, 8.91, 11.19], "Zr108": [3.39, 1.39, 9.45], "Zr109": [0.95, 8.51, 6.37], "Zr110": [7.04, 10.16, 8.16], "Cu111": [7.67, 1.03, 3.08]}}, "gap_in_hse06_ev": 5.17, "gap_in_r2scan_ev": 4.0, "levels": [{"charges": "+3/+2", "above_valence_edge_in_hse06_ev": 0.07, "below_conduction_edge_in_hse06_ev": 5.1, "above_valence_edge_in_r2scan_ev": -0.16}, {"charges": "+2/+1", "above_valence_edge_in_hse06_ev": 2.41, "below_conduction_edge_in_hse06_ev": 2.77, "above_valence_edge_in_r2scan_ev": 1.66}, {"charges": "+1/0", "above_valence_edge_in_hse06_ev": 4.38, "below_conduction_edge_in_hse06_ev": 0.79, "above_valence_edge_in_r2scan_ev": 3.56, "notes_on_hse06": ["Here a carrier lies mainly on the film's atoms beyond the defect's first neighbours at charge 0, in a trap that the film has anyway or that the defect made."]}, {"charges": "0/−1", "above_valence_edge_in_hse06_ev": 4.54, "below_conduction_edge_in_hse06_ev": 0.63, "above_valence_edge_in_r2scan_ev": 3.73, "notes_on_hse06": ["Here a carrier lies mainly on the film's atoms beyond the defect's first neighbours at charge 0 and −1, in a trap that the film has anyway or that the defect made."]}], "vertical_levels": [{"from_charge": "+3", "to_charge": "+2", "above_valence_edge_in_hse06_ev": 1.28, "below_conduction_edge_in_hse06_ev": 3.89}, {"from_charge": "+2", "to_charge": "+3", "above_valence_edge_in_hse06_ev": -0.98, "below_conduction_edge_in_hse06_ev": 6.15, "notes_on_hse06": ["Here it lies within the valence band."]}, {"from_charge": "+2", "to_charge": "+1", "above_valence_edge_in_hse06_ev": 4.06, "below_conduction_edge_in_hse06_ev": 1.11}, {"from_charge": "+1", "to_charge": "+2", "above_valence_edge_in_hse06_ev": 0.81, "below_conduction_edge_in_hse06_ev": 4.37}], "u_by_charge_in_hse06_ev": {"+2": 2.33}, "states_in_hse06": [{"charge": "+3", "unpaired_electrons": 0, "carriers": "on or beside the defect", "lowest_of_the_charges_tried_at_fermi_levels": "below 0.07 eV", "formation_energy_in_r2scan_ev": -2.53, "correction_included_in_hse06_ev": 1.69, "bonds_of_the_added_Cu": "O at 1.78, O at 1.83, O at 1.89, O at 1.94 Å", "other_minima": [{"uncorrected_energy_over_this_in_hse06_ev": 0.02, "unpaired_electrons": 2, "carriers": "some trapped elsewhere in the film"}, {"uncorrected_energy_over_this_in_hse06_ev": 0.11, "unpaired_electrons": 0}, {"uncorrected_energy_over_this_in_hse06_ev": 0.28, "unpaired_electrons": 0}, {"uncorrected_energy_over_this_in_hse06_ev": 0.59, "unpaired_electrons": 2}], "unpaired_electrons_tried_in_either_method": [0, 2], "starts": {"HSE06": 5, "r²SCAN": 19}, "largest_force_ev_per_angstrom": 0.029, "relaxed_positions_of_atoms_that_moved_over_0.15_angstrom": {"Al6": [3.52, 2.39, 1.03], "Al15": [-0.07, 1.87, 0.95], "O21": [10.0, 2.4, 5.02], "O22": [6.39, 9.73, 1.65], "O26": [4.97, 0.47, 8.06], "O34": [6.15, 4.79, 0.34], "O36": [3.25, 4.1, 1.33], "O52": [3.88, 2.69, 7.5], "O54": [1.86, 1.74, 0.76], "O55": [6.35, 7.1, 1.99], "O63": [1.44, 8.48, 2.76], "O65": [4.09, 2.79, 10.36], "O69": [6.89, 1.04, 0.57], "O72": [3.84, 1.1, 2.34], "O76": [5.88, 4.96, 4.08], "O84": [0.42, 2.29, 2.94], "O89": [5.71, 2.62, 2.02], "Zr95": [7.38, 3.03, 0.67], "Zr96": [2.45, 10.57, 1.48], "Zr97": [4.27, 5.1, -0.17], "Zr98": [9.3, 3.45, 3.31], "Zr100": [5.61, 1.83, 6.61], "Zr102": [1.38, 4.14, 2.41], "Zr108": [3.55, 1.24, 9.19], "Cu111": [5.63, 0.8, 1.8]}}, {"charge": "+2", "unpaired_electrons": 1, "carriers": "on or beside the defect", "lowest_of_the_charges_tried_at_fermi_levels": "above 0.07 eV and below 2.41 eV", "formation_energy_in_r2scan_ev": -2.68, "correction_included_in_hse06_ev": 0.89, "bonds_of_the_added_Cu": "O at 1.90, O at 1.98, O at 1.99, O at 2.01 Å", "atoms_with_most_spin": [{"atom": "Cu111", "spin": 0.71}], "other_minima": [{"uncorrected_energy_over_this_in_hse06_ev": 0.22, "unpaired_electrons": 1}, {"uncorrected_energy_over_this_in_hse06_ev": 0.42, "unpaired_electrons": 1}], "unpaired_electrons_tried_in_either_method": [1], "starts": {"HSE06": 6, "r²SCAN": 13}, "largest_force_ev_per_angstrom": 0.019, "relaxed_positions_of_atoms_that_moved_over_0.15_angstrom": {"Al6": [3.69, 2.45, 1.13], "Al15": [-0.08, 1.87, 0.94], "O21": [10.0, 2.4, 5.01], "O22": [6.46, 9.59, 1.6], "O26": [4.96, 0.5, 8.08], "O54": [1.93, 1.82, 0.75], "O55": [6.35, 7.0, 2.01], "O65": [4.13, 2.85, 10.38], "O72": [3.75, 1.12, 2.38], "O84": [0.41, 2.28, 2.92], "O89": [5.63, 2.69, 2.03], "Zr96": [2.49, 10.67, 1.49], "Zr100": [5.59, 1.84, 6.63], "Zr108": [3.56, 1.29, 9.24], "Cu111": [5.62, 0.71, 1.85]}}, {"charge": "+1", "unpaired_electrons": 0, "carriers": "on or beside the defect", "lowest_of_the_charges_tried_at_fermi_levels": "above 2.41 eV and below 4.38 eV", "formation_energy_in_r2scan_ev": -1.02, "correction_included_in_hse06_ev": 0.31, "bonds_of_the_added_Cu": "O at 2.00, O at 2.03, O at 2.21 Å", "other_minima": [{"uncorrected_energy_over_this_in_hse06_ev": 0.05, "unpaired_electrons": 0}], "unpaired_electrons_tried_in_either_method": [0, 2], "starts": {"HSE06": 4, "r²SCAN": 16}, "largest_force_ev_per_angstrom": 0.024, "relaxed_positions_of_atoms_that_moved_over_0.15_angstrom": {"O69": [6.76, 1.04, 0.49], "O72": [3.64, 1.33, 2.37], "Cu111": [5.34, 0.3, 2.01]}}, {"charge": "0", "unpaired_electrons": 1, "carriers": "some trapped elsewhere in the film", "lowest_of_the_charges_tried_at_fermi_levels": "above 4.38 eV and below 4.54 eV", "formation_energy_in_r2scan_ev": 2.54, "bonds_of_the_added_Cu": "O at 1.99, O at 2.04, O at 2.26 Å", "atoms_with_most_spin": [{"atom": "Zr91", "spin": 0.27, "from_the_added_atom_angstrom": 6.4, "bonds": "O at 2.07, O at 2.09, O at 2.14, O at 2.15, O at 2.21, O at 2.22 Å"}, {"atom": "Zr93", "spin": 0.2, "from_the_added_atom_angstrom": 6.0, "bonds": "O at 2.07, O at 2.07, O at 2.15, O at 2.19, O at 2.19, O at 2.21, O at 2.34 Å"}, {"atom": "Zr97", "spin": 0.18, "from_the_added_atom_angstrom": 5.5, "bonds": "O at 1.96, O at 2.02, O at 2.13, O at 2.15, O at 2.35, O at 2.56 Å"}], "other_minima": [{"uncorrected_energy_over_this_in_hse06_ev": 0.07, "unpaired_electrons": 1}], "unpaired_electrons_tried_in_either_method": [1], "starts": {"HSE06": 4, "r²SCAN": 13}, "largest_force_ev_per_angstrom": 0.042, "relaxed_positions_of_atoms_that_moved_over_0.15_angstrom": {"O41": [4.29, 5.28, 8.68], "O54": [1.77, 1.71, 0.43], "O72": [3.62, 1.37, 2.38], "Zr97": [4.32, 5.28, -0.29], "Zr108": [3.5, 1.35, 9.35], "Cu111": [5.33, 0.32, 2.0]}}, {"charge": "−1", "unpaired_electrons": 0, "carriers": "some trapped elsewhere in the film", "lowest_of_the_charges_tried_at_fermi_levels": "above 4.54 eV", "formation_energy_in_r2scan_ev": 6.27, "correction_included_in_hse06_ev": 0.0, "bonds_of_the_added_Cu": "O at 2.00, O at 2.05, O at 2.26 Å", "trapped_pairs": [{"what": "a pair of electrons", "mainly_on": [{"atom": "Zr91", "share": 0.24, "from_the_added_atom_angstrom": 6.4, "bonds": "O at 2.11, O at 2.11, O at 2.15, O at 2.17, O at 2.23, O at 2.26 Å"}, {"atom": "Zr97", "share": 0.2, "from_the_added_atom_angstrom": 5.6, "bonds": "O at 1.96, O at 2.11, O at 2.15, O at 2.19, O at 2.33, O at 2.69, O at 2.69 Å"}, {"atom": "Zr93", "share": 0.19, "from_the_added_atom_angstrom": 5.9, "bonds": "O at 2.06, O at 2.11, O at 2.20, O at 2.21, O at 2.24, O at 2.26, O at 2.30 Å"}]}], "other_minima": [{"uncorrected_energy_over_this_in_hse06_ev": 0.07, "unpaired_electrons": 0}], "unpaired_electrons_tried_in_either_method": [0], "starts": {"HSE06": 4, "r²SCAN": 13}, "largest_force_ev_per_angstrom": 0.027, "relaxed_positions_of_atoms_that_moved_over_0.15_angstrom": {"Al6": [4.12, 2.68, 1.24], "Al12": [4.35, 4.45, 7.12], "O23": [3.74, 8.92, 9.24], "O36": [3.27, 4.21, 1.24], "O41": [4.38, 5.24, 8.63], "O42": [3.45, 7.17, 0.47], "O52": [3.86, 2.7, 7.49], "O53": [1.54, 5.72, 9.69], "O54": [1.73, 1.73, 0.49], "O72": [3.61, 1.39, 2.38], "Zr91": [4.39, 7.28, 8.08], "Zr93": [1.99, 7.92, 9.68], "Zr97": [4.22, 5.35, -0.37], "Zr108": [3.52, 1.29, 9.33], "Cu111": [5.33, 0.35, 1.97]}}]}